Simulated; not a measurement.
{"formula": "ScMgNiRu", "space_group": "F-43m", "property": "plasma frequency and Fermi velocity", "method": {"name": "r²SCAN", "program": "The DFT code and BoltzTraP2 26.3.1", "known_error": "In our tests on 28 metals, its plasma frequencies missed the measured ones by 13% in the median and were mostly too high, most of all in the magnets Fe and FeSn, at 1.7 and 2.6 times the measured."}, "notes": ["BoltzTraP2 interpolated the bands from 286 irreducible k-points. The sums over the Fermi surface are at 300 K, without spin–orbit coupling. The plasma frequency is Drude's, unscreened. All electrons are taken to have one mean free path λ, which isn't calculated. Correlations that make electrons heavier are left out."], "values": {"plasma_frequency_eV": 5.55, "rms_fermi_velocity_1e5_m_per_s": 5.57, "resistivity_times_mean_free_path_1e-16_ohm_m2": 9.17}, "structure": {"cell": {"a": 6.224}, "sites": [["Sc", "4a", 0, 0, 0], ["Mg", "4b", 0.5, 0.5, 0.5], ["Ni", "4c", 0.25, 0.25, 0.25], ["Ru", "4d", 0.75, 0.75, 0.75]], "relaxed_in": "r²SCAN", "starting_structure": "a calculated one from the Alexandria database"}, "ground_state": {"method": "r²SCAN", "program": "dft", "energy_above_hull_meV_per_atom": 102, "magnetic_order": "none"}, "notes_on_the_results": {"notes": ["On their own k-mesh, these sums have 0.57 states per eV and atom at the Fermi level."]}, "run_times": {"this_property": ["r²SCAN single point with band energies, 5 runs (4 atoms, 9×9×9 k-mesh): from 6 s (bands at 56 k-points) to 27 s (bands at 286 k-points) on 4 vCPUs (Intel Xeon), summing to 76 s.", "BoltzTraP2, band interpolation and Boltzmann transport, 3 runs (4 atoms, 3 bands): from 7 s (120 irreducible k-points) to 12 s (286 irreducible k-points) on 4 vCPUs (AMD EPYC), summing to 27 s.", "Together these used 6.9 vCPU-minutes."]}}